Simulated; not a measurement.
{"formula": "LaCoNiGe2", "space_group": "I-4m2", "property": "magnetocrystalline anisotropy and orbital moments", "method": {"name": "r²SCAN with spin–orbit coupling, in the projected form, by second variation, summed by tetrahedra", "program": "dft", "known_error": "On 20 ferromagnetic metals in our tests, given their measured structures and orders, it had the measured easy direction for 16 and the anisotropy constant within a factor of two for 10, but another order can reverse its sign. r²SCAN has no unique form for spins that can tilt. On 60 random magnets with small cells, in the DFT code but with smearing, older PAW data and coarser k-meshes, the spin–orbit part in its multicollinear form, which we trust less, differed from the projected form's by a median of 21%, and had the other sign for 6. In the projected form, second variation came within 10% of self-consistent runs for 56 of the 58 of those that had both."}, "notes": ["The anisotropy is for 0 K, and includes the dipolar energy. We haven't tested the orbital moments against measurements.", "The remaining notes are on the crystal's structure and ground state.", "r²SCAN puts the magnetic metals Cr, Fe and Co too low in energy beside many of their compounds, so one that has been made can seem unstable, most of all where that element is among its competing phases.", "r²SCAN can give a metal moments that are too large, or that the real one lacks, and can choose the wrong order."], "structure": {"cell": {"a": 4.168, "c": 10.008}, "sites": [["La", "2a", 0, 0, 0], ["Co", "2c", 0, 0.5, 0.25], ["Ni", "2d", 0, 0.5, 0.75], ["Ge", "4e", 0, 0, 0.3645]], "relaxed_in": "r²SCAN", "starting_structure": "a calculated one from the Alexandria database"}, "values": {"anisotropy_constant_MJ_per_m3": -0.4, "anisotropy_energy_meV_per_magnetic_atom": -0.22, "easy_plane_at_right_angles_to": "c", "direction_is_clear_of_the_k_point_error": true, "field_that_turns_it_out_of_the_plane_T": 4.6, "spin_magnetisation_T": 0.22, "orbital_moments_μB": {"spins along c": {"Co": 0.064, "Ni": 0.022}, "spins along a": {"Co": 0.07, "Ni": 0.011}}}, "ground_state": {"method": "r²SCAN", "program": "dft", "energy_above_hull_meV_per_atom": 6, "magnetic_order": "ferromagnetic"}, "notes_on_the_results": {"notes": ["Spin–orbit coupling is added to the collinear state by second variation. In r²SCAN the spin moments within atomic spheres are Co 1.40, Ni 0.29 μB.", "The spins lie in the plane at right angles to c. Along c they cost 0.217 meV per magnetic atom more, so K = −0.399 MJ/m³, to within about 0.012 from the k-points and how they are summed.", "In meV per magnetic atom, the energy along a less that along c is made of −0.215 from spin–orbit coupling in second variation with smearing, +0.004 from removing the smearing and −0.005 from the dipolar fields between the atoms (without a sample's shape). Half the change in each element's spin–orbit energy is La −0.058, Co −0.078, Ni −0.127, Ge +0.052. That splits what two elements cause together equally between them, and would add up to the first part if second order were exact.", "Orbital moments are means over a site's atoms, projected on orthogonalised (Löwdin) atomic orbitals, in second variation, and positive where parallel to the atom's spin.", "As a magnet it has no easy axis, and so no magnetic hardness.", "The dipolar part is summed over the spin density of the run without spin–orbit coupling. It leaves out each atom's field on itself, taking an atom to be all the points that lie nearest to it. With touching spheres as the atoms, it would be −0.006 meV per magnetic atom, in place of −0.005.", "In its projected form, r²SCAN sees the spin density only along the direction that is being tested, so a tilt of the spins away from that direction has no exchange field.", "The finest k-mesh has 4,096 points. The directions' energies are summed on it by tetrahedra, which have no smearing but converge more slowly with the k-mesh. The density, the spin and orbital moments and the elements' shares have a Gaussian smearing of 0.1 eV. The PAW data and the cutoff, of 561 eV, are the defaults of the DFT code."]}, "run_times": {"this_property": ["r²SCAN single point (5 atoms, 512 k-points, spin-polarised): 18 s on 4 vCPUs (Intel Xeon).", "NumPy and SciPy, dipolar sum over the spin density: 2 s on 4 vCPUs (Intel Xeon).", "r²SCAN single point with force-theorem magnetic anisotropy, continued from the converged state, 2 runs (5 atoms, 512 k-points, spin-polarised): 42 s and 2.1 min (4,096-point k-mesh for the non-self-consistent bands) on 4 vCPUs (Intel Xeon).", "Together these used 13 vCPU-minutes."]}}